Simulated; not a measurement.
{"series": "Loss of SiMe3 from Al(SiMe3)Z2 as a radical, in the gas", "what_changes": "the ligand Z, which stays", "about": "These values are gathered from the members' own records, and the series may have further members that aren't given here. A pair of members is compared in the methods that have both. The methods disagree on it if two put it in opposite orders, each by more than any stated margin, and it's otherwise too close to tell if one is within that margin. Signs are counted likewise. A percentage is null where the mean size is within the margin. Agreement between methods doesn't show that they're right.", "quantities": [{"quantity": "the reaction's enthalpy at 298 K, in kJ/mol", "methods_and_checks": ["Single points, in Gaussian bases, on PBE0-D3(BJ) structures, with shared vibrational and spin–orbit terms. CCSD(T) is in a triple-zeta basis, with MP2's correction to quadruple zeta. A member may never have been made. The check that follows covers only the members that are marked as within it. On 36 measured main-group bond enthalpies (nearly all to H, halogens or alkyls, and none of them to Ga or In), ωB97M-V is off by a mean of 10 kJ/mol (3.1%), and passes the marks that were set beforehand."], "members": [{"member": "AlH2(SiMe3) (Z = H)", "ωB97M-V": 291.8, "PBE0-D3(BJ)": 273.0, "r²SCAN-D4": 261.3, "ωB97M(2)": 286.0, "CCSD(T)": 285.8}, {"member": "AlMe2(SiMe3) (Z = Me)", "ωB97M-V": 293.1, "PBE0-D3(BJ)": 272.6, "r²SCAN-D4": 260.7, "ωB97M(2)": 287.1, "CCSD(T)": 287.7}, {"member": "Al(SiMe3)3 (Z = SiMe3, trimethylsilyl)", "ωB97M-V": 282.0, "PBE0-D3(BJ)": 264.0, "r²SCAN-D4": 252.2, "ωB97M(2)": 278.8, "CCSD(T)": 278.1}, {"member": "Al(SiMe3)Cl2 (Z = Cl)", "ωB97M-V": 307.3, "PBE0-D3(BJ)": 289.0, "r²SCAN-D4": 274.9, "ωB97M(2)": 300.2, "CCSD(T)": 301.0}], "agreement": {"margin": 4.0, "all methods": {"on_each_member's_sign": {"agree": 4, "disagree": 0}, "on_each_pair's_order": {"agree": 5, "disagree": 0, "too_close_to_tell": 1}}, "PBE0-D3(BJ) against ωB97M-V": {"on_each_member's_sign": {"agree": 4, "disagree": 0}, "on_each_pair's_order": {"agree": 5, "disagree": 0, "too_close_to_tell": 1}, "mean_difference": -18.9, "mean_absolute_difference_as_percent_of_the_mean_size": 6.4, "mean_absolute_difference_in_changes_between_members_as_percent_of_their_mean_size": 10.4}, "r²SCAN-D4 against ωB97M-V": {"on_each_member's_sign": {"agree": 4, "disagree": 0}, "on_each_pair's_order": {"agree": 5, "disagree": 0, "too_close_to_tell": 1}, "mean_difference": -31.3, "mean_absolute_difference_as_percent_of_the_mean_size": 10.7, "mean_absolute_difference_in_changes_between_members_as_percent_of_their_mean_size": 12.6}, "ωB97M(2) against ωB97M-V": {"on_each_member's_sign": {"agree": 4, "disagree": 0}, "on_each_pair's_order": {"agree": 5, "disagree": 0, "too_close_to_tell": 1}, "mean_difference": -5.53, "mean_absolute_difference_as_percent_of_the_mean_size": 1.9, "mean_absolute_difference_in_changes_between_members_as_percent_of_their_mean_size": 15.4}, "CCSD(T) against ωB97M-V": {"on_each_member's_sign": {"agree": 4, "disagree": 0}, "on_each_pair's_order": {"agree": 5, "disagree": 0, "too_close_to_tell": 1}, "mean_difference": -5.4, "mean_absolute_difference_as_percent_of_the_mean_size": 1.8, "mean_absolute_difference_in_changes_between_members_as_percent_of_their_mean_size": 10.1}}}, {"quantity": "the length of the bond that breaks, in Å", "methods_and_checks": ["Relaxed in PBE0-D3(BJ), in the DFT code. On 33 measured gas-phase bond lengths, PBE0-D3(BJ) is off by a mean of 0.009 Å (0.5%), and passes the marks that were set beforehand."], "members": [{"member": "AlH2(SiMe3) (Z = H)", "PBE0-D3(BJ)": 2.469}, {"member": "AlMe2(SiMe3) (Z = Me)", "PBE0-D3(BJ)": 2.473}, {"member": "Al(SiMe3)3 (Z = SiMe3, trimethylsilyl)", "PBE0-D3(BJ)": 2.473}, {"member": "Al(SiMe3)Cl2 (Z = Cl)", "PBE0-D3(BJ)": 2.447}]}]}